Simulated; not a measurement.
{"formula": "Zr6RuAl2", "space_group": "P-62m", "property": "plasma frequency and Fermi velocity", "method": {"name": "r²SCAN", "program": "The DFT code and BoltzTraP2 26.3.1", "known_error": "In our tests on 28 metals, its plasma frequencies missed the measured ones by 13% in the median and were mostly too high, most of all in the magnets Fe and FeSn, at 1.7 and 2.6 times the measured."}, "notes": ["BoltzTraP2 interpolated the bands from 266 irreducible k-points. The sums over the Fermi surface are at 300 K, without spin–orbit coupling. The plasma frequency is Drude's, unscreened. All electrons are taken to have one mean free path λ, which isn't calculated. Correlations that make electrons heavier are left out."], "values": {"plasma_frequency_eV": 3.51, "rms_fermi_velocity_1e5_m_per_s": 2.97, "resistivity_times_mean_free_path_1e-16_ohm_m2": 13.6, "lowest_plasma_frequency_eV": 2.22, "highest_plasma_frequency_eV": 5.21, "resistivity_times_mean_free_path_along_best_axis_1e-16_ohm_m2": 7.25, "resistivity_times_mean_free_path_along_worst_axis_1e-16_ohm_m2": 24.3}, "structure": {"cell": {"a": 8.014, "c": 3.342}, "sites": [["Zr", "3f", 0.4005, 0, 0], ["Zr", "3g", 0.7415, 0, 0.5], ["Ru", "1a", 0, 0, 0], ["Al", "2d", "1/3", "2/3", 0.5]], "relaxed_in": "r²SCAN", "starting_structure": "a calculated one from the Alexandria database"}, "ground_state": {"method": "r²SCAN", "program": "dft", "energy_above_hull_meV_per_atom": 35, "magnetic_order": "none"}, "notes_on_the_results": {"notes": ["The plasma frequency is 2.22 eV in the ab plane and 5.21 along c, with a root mean square of 3.51. On their own k-mesh, these sums have 1.10 states per eV and atom at the Fermi level.", "The resistivity times λ is 24.3 × 10⁻¹⁶ Ω m² in the ab plane and 7.25 along c, with a harmonic mean of 13.6."]}, "run_times": {"this_property": ["r²SCAN single point with band energies, 2 runs (9 atoms, 300 k-points): 24 s (bands at 110 k-points) and 25 s (bands at 56 k-points) on 4 vCPUs.", "r²SCAN single point with band energies, 3 runs (9 atoms, 300 k-points): from 12 s (bands at 266 k-points) to 22 s (bands at 320 k-points) on 16 vCPUs (AMD EPYC), summing to 52 s.", "BoltzTraP2, band interpolation and Boltzmann transport, 3 runs (9 atoms, 8 bands): from 5 s (110 irreducible k-points) to 7 s (266 irreducible k-points) on 4 vCPUs (Intel Xeon), summing to 18 s.", "Together these used 18 vCPU-minutes."]}}